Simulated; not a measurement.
{"formula": "MgHfIrGa", "space_group": "F-43m", "property": "orbital make-up of the electronic states", "method": {"name": "r²SCAN, with Löwdin's projections of the states", "program": "our DFT code", "known_error": "In our tests on 61 crystals, our DFT code and VASP agreed within 0.05 eV on a centre and 1 point on a share nine times in ten, but another choice of orbitals often changes a share by 10 to 60% of itself, and typically moves a centre by 0.1 eV, or by 0.3 for an early metal's d and 0.7 for a metal's p."}, "notes": ["Our DFT code projects the states on free atoms' orbitals, made orthogonal by Löwdin's method, and our own script averages over energy, so counts and shares are approximate.", "A shell's centre is the mean energy of the middle 80% of its filled states, over all its element's atoms, and its marks are the means around their 10% and 90% points. Its count includes its share of the bonds, so a formally empty shell has one too.", "Energies are from the Fermi level, and states are counted down to −12 eV, or −17 for Hf 5d, Ga 4s and Ga 4p. A shell may have gaps between its marks, so its centre is a mean and needn't be a level. Weight in a distant band can pull a mark far out, and the centre too.", "Densities of states are of both spins, and are converged to about 5%, except beside narrow peaks and in dips. Those at the Fermi level are averaged over about 0.1 eV, so beside a steep edge they take in its tail.", "The rest of the states lies in shells that aren't named, such as most elements' outer s, or in no orbital, as between the atoms. Most metals' empty p shells aren't projected on, so their neighbours' counts and shares take in part of that weight.", "These states are calculated without spin–orbit coupling, which would split Hf 5d and Ir 5d."], "values": {"filled_shells": {"Hf 5d": {"electrons_per_atom": 3.4, "centre_eV": -2.7, "lower_mark_eV": -5.9, "upper_mark_eV": -0.4}, "Ir 5d": {"electrons_per_atom": 8.1, "centre_eV": -2.88, "lower_mark_eV": -4.3, "upper_mark_eV": -1.4}, "Ga 4s": {"electrons_per_atom": 1.3, "centre_eV": -7.16, "lower_mark_eV": -8.9, "upper_mark_eV": -2.3}, "Ga 4p": {"electrons_per_atom": 2.7, "centre_eV": -3.37, "lower_mark_eV": -5.9, "upper_mark_eV": -1.0}}, "states_at_the_fermi_level_per_eV_per_atom": 0.42, "mean_states_per_eV_per_atom_in_ranges_from_the_fermi_level": {"−1.5 to 0 eV": 0.48, "−0.3 to 0 eV": 0.45, "0 to 0.3 eV": 0.28, "0 to 1.5 eV": 0.29}, "shares_at_the_fermi_level_percent": {"Hf 5d": 45, "Ir 5d": 29, "Ga 4p": 9, "Ga 4s": 4, "the rest": 13}, "states_at_the_fermi_level_per_eV_per_atom_of_its_element": {"Hf 5d": 0.76, "Ir 5d": 0.49, "Ga 4s": 0.061, "Ga 4p": 0.16}}, "structure": {"cell": {"a": 6.439}, "sites": [["Mg", "4a", 0, 0, 0], ["Hf", "4b", 0.5, 0.5, 0.5], ["Ir", "4c", 0.25, 0.25, 0.25], ["Ga", "4d", 0.75, 0.75, 0.75]], "relaxed_in": "r²SCAN", "starting_structure": "a calculated one from the Open Quantum Materials Database"}, "ground_state": {"method": "r²SCAN", "program": "our DFT code", "energy_above_hull_meV_per_atom": 108, "magnetic_order": "none"}, "notes_on_the_results": {"notes": ["Within 1.5 eV of the Fermi level the density of states, per eV and atom and averaged over about 0.1 eV, is highest (0.58) at the lower end of that range. Within 1.5 eV of the Fermi level it is lowest (0.17) at +1.30 eV."]}, "run_times": {"this_property": ["Our DFT code, r²SCAN single point with density of states (4 atoms, 10×10×10 k-mesh, 18×18×18 k-mesh for the density of states): 38 s on 4 vCPUs (Intel Xeon)."]}}